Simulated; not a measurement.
{"formula": "C10H9NO6Zn", "space_group": "P-1", "property": "spin–orbit splittings at the band edges", "method": {"name": "r²SCAN with spin–orbit coupling", "program": "dft", "known_error": "In our tests on 11 semiconductors with no atom heavier than tellurium, r²SCAN's split-off energies were typically 5% under the measured ones (in Carrier and Wei, arXiv:cond-mat/0403409), while its gaps are usually too narrow, and its spin splittings have had only one test against measurement (Sakano et al., arXiv:1205.3005)."}, "notes": ["The bands, and so the gap, were made self-consistent with spin–orbit coupling, with no atom moved.", "The crystal has an inversion, which with time reversal keeps every level twofold, so no band's spins are split.", "Coordinates of k are in the reciprocal axes of the conventional cell.", "The remaining notes are on the crystal's structure and ground state.", "The gap in r²SCAN+rVV10 is typically 20 to 30% too narrow, by our tests."], "structure": {"cell": {"a": 7.648, "b": 8.916, "c": 8.891, "alpha": 115.15, "beta": 102.21, "gamma": 100.67}, "sites": [["N", "2i", 0.2437, 0.1709, 0.0915], ["H", "2i", 0.0802, 0.9418, 0.6833], ["H", "2i", 0.126, 0.1779, 0.1293], ["H", "2i", 0.127, 0.2119, 0.8806], ["H", "2i", 0.1798, 0.4804, 0.3444], ["H", "2i", 0.2296, 0.0411, 0.018], ["H", "2i", 0.2741, 0.4034, 0.0764], ["H", "2i", 0.3577, 0.4431, 0.7926], ["H", "2i", 0.366, 0.2267, 0.2034], ["H", "2i", 0.3767, 0.2568, 0.9454], ["Zn", "2i", 0.4012, 0.8927, 0.2557], ["C", "2i", 0.0303, 0.8186, 0.5633], ["C", "2i", 0.0861, 0.5589, 0.37], ["C", "2i", 0.0953, 0.4976, 0.7464], ["C", "2i", 0.1506, 0.7191, 0.5231], ["C", "2i", 0.1541, 0.2409, 0.5483], ["C", "2i", 0.1684, 0.6687, 0.9117], ["C", "2i", 0.215, 0.3974, 0.705], ["C", "2i", 0.2563, 0.2668, 0.9911], ["C", "2i", 0.2858, 0.1393, 0.5004], ["C", "2i", 0.3462, 0.782, 0.647], ["O", "2i", 0.1089, 0.7922, 0.9202], ["O", "2i", 0.2268, 0.0062, 0.3485], ["O", "2i", 0.2945, 0.6769, 0.0378], ["O", "2i", 0.409, 0.9451, 0.7626], ["O", "2i", 0.4359, 0.6771, 0.635], ["O", "2i", 0.4479, 0.1916, 0.6091]], "relaxed_in": "r²SCAN+rVV10", "starting_structure": "a measured one from the Crystallography Open Database"}, "values": {"r²SCAN_gap_without_the_coupling_eV": 3.6, "r²SCAN_gap_with_the_coupling_eV": 3.6, "valence_top_at": "zone-boundary point k = (0, 0.5, 0)", "conduction_bottom_at": "zone-boundary point k = (0, 0, 0.5)", "valence_spin_splitting_meV": 0, "valence_spin_splitting_coefficient_α_eV_Å": 0, "conduction_spin_splitting_meV": 0, "conduction_spin_splitting_coefficient_α_eV_Å": 0}, "ground_state": {"method": "r²SCAN+rVV10", "program": "dft", "energy_above_hull_meV_per_atom": 145, "magnetic_order": "none"}, "notes_on_the_results": {"notes": ["Without the coupling, neither edge is a threefold level that lies clear of the other bands, so no split-off energy is given."]}, "run_times": {"this_property": ["r²SCAN single point, 2 runs (54 atoms): 12 s (3×3×3 k-mesh) and 29 s (96 k-points) on 16 vCPUs (AMD EPYC).", "r²SCAN single point with band energies, 3 runs (54 atoms, 3×3×3 k-mesh): from 14 s (bands at 15 k-points) to 32 s (bands at 88 k-points) on 16 vCPUs (AMD EPYC), summing to 61 s.", "r²SCAN+SOC single point with band energies (54 atoms, 3×3×3 k-mesh, with a search for the band edges over many further k-points): 29 s on 16 vCPUs (AMD EPYC).", "Together these used 35 vCPU-minutes."]}}